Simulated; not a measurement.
{"subject": "A step of wet etching: the Si–O bond of Si(OH)₃–OSiF₃, attacked in water by HF with H₃O⁺, with 3 further water molecules", "context": "The cluster is a free molecule that stands for one site of SiO₂, with no lattice to hold it. The etchant is met in acidified HF. Clusters and etchants are crossed systematically, so this needn't be a workable etch, and one step's rate isn't a film's etch rate.", "cluster_smiles": "O[Si:1](O)(O)[O:2][Si](F)(F)F", "etchant_smiles": "[FH:3].[OH3+]", "numbered_atoms": "1 is the centre, 2 leaves it, and 3 or an atom like it attacks. Protons on N, O, S and halogens are free to move, so the names are of the starting forms.", "total_charge": 1, "method": {"search": "A learned potential (OrbMol-v2), with a correction for the solvent that we fitted to DFT, searched at random for the complexes, intermediates and saddles, with protons passing directly or by way of the other molecules. It kept only paths on which the named etchant breaks the named bond, though a water may bind the centre too, and which leave the cluster's other bonds whole. So an attack by another of the molecules, on another bond or on a capping group may be faster. Most of that search ran on a quicker network that we taught to copy the potential, which then refined the lowest. All structures are closed shells, so no path by way of radicals, or of the solid's own electrons and holes, was searched.", "structures_and_vibrations": "B3LYP-D4 in PySCF, in a C-PCM continuum of water with SMD's radii (but at least 2 Å for metals), then converged the lowest candidates, followed each saddle downhill to both its ends by relaxations in short steps, and gave the vibrations, by differences of its forces. Its basis is def2-SVP on H to F, and def2-TZVP on heavier atoms without the main groups' f functions, with diffuse functions on N, chalcogens and halogens. Every structure, vibration and energy here is from DFT or beyond. ", "energies": "Final energies are single points by PySCF, in the def2-TZVPD basis with density fitting, in SMD's continuum of water at 25 °C, with SMD18's radii for Br and I and at least 2 Å for each metal. Elements past Kr have def2's scalar-relativistic core potentials, and there is no other relativity, no spin–orbit coupling and no counterpoise correction. The second continuum is C-PCM, with 1.2 times the van der Waals radii (1.32 Å for H, and at least 2.4 Å for metals) and no surface tensions. The values in a vacuum are on the same structures. There most ions with two or more negative charges don't bind their last electrons, which only the basis holds in. CCSD(T) is a composite estimate of its basis limit in a vacuum, with ωB97M-V's solvation energy added: Hartree–Fock in quadruple zeta, MP2's correlation extrapolated from triple and quadruple zeta (both by PySCF), and Psi4's DLPNO-CCSD(T) less its local MP2 in triple zeta, with its normal cut-offs, but for a tight one on pairs and looser ones on triples. The bases are jun-cc-pV(n+d)Z for H, B to F and Al to Cl, cc-pwCVnZ for the d block, and aug-cc-pwCVnZ less its highest diffuse shell for the heavier p block, with core potentials from Cu on. The d block's outer cores and the heavier p block's d shells are correlated, and other cores are frozen. On 14 small reactions of ours, the local approximation was 0.014 eV (0.6% of their mean size) from canonical CCSD(T) on average, and at most 0.04 eV (3%), and bound every complex a little too weakly.", "charges_and_bond_orders": "Charges, Wiberg's bond orders (both in intrinsic atomic orbitals) and frontier levels are ωB97M-V's in SMD. Atoms are numbered by their lines in that point's own structure, and angles are in degrees.", "free_energies": "A free energy adds to each method's energy the zero-point and thermal terms of a rigid rotor and harmonic oscillator, with Grimme's free-rotor entropy for soft modes, at 1 mol/L. Each state is the lowest arrangement that was found for it, with no symmetry number or entropy of conformers, so values are for one bond. Changes of conformer and of hydrogen bonds, the moves of protons away from an intermediate's centre or within the reactants' and products' complexes, and a metal's uptake of water are all taken to be fast.", "barriers_and_rates": "The barrier is the largest rise in free energy along the path, from the separate reactants, their complex, or any intermediate that is reached before that rise's top. B3LYP-D4, with estimated thermal terms, judges which minima off the path are so reached. But where such a minimum seemed deep enough to raise the barrier, and its way in lay within about 30 kJ/mol of that top, ωB97M-V at 25 °C settles it for all methods. Every method's barrier is along the path that is lowest by ωB97M-V, which needn't be its own lowest. Rates are Eyring's, with no tunnelling or recrossing. The continuum is that of pure water at 25 °C at every temperature, which is a rough stand-in for a hot or concentrated bath, and its own entropy is counted in the energy. Bringing molecules together costs a gas's entropy here, so a barrier from the separate reactants probably grows too fast with temperature, by roughly 15 kJ/mol in 100 K, and these rates give no reliable activation energy."}, "known_errors": "These calculations missed their check against measurements, in every method. On 31 measured rates of molecules in water, ωB97M-V's barriers are 13 kJ/mol (17%) off on average, which is over a hundredfold in rate. It orders 49 of 53 clearly different pairs of molecules' rates rightly, but its differences are about as far off as the measured ones are large. Against 19 etch rates of Si, Ge and their compounds, each taken as one site's barrier, it's 27 kJ/mol (30%) off, and orders only 16 of 21 clear pairs rightly, so it doesn't predict selectivities. Its 22 activation energies are 30 kJ/mol (51%) too low on average. No molecule tested an oxidation, fluoride's attack on Si, or any bond of Si or Ge but Si–O, and nothing tested HfO₂, ZrO₂, a low-k film or any III–V compound but AlN. For Si–O bonds, ωB97M-V's barriers are 13 kJ/mol (19%) too high on average for four methylsiloxanes with H₃O⁺ and OH⁻, but 30 (30%) too low against six etch rates of silica. In our own tests, three new searches in place of the one, with an earlier and less thorough way of following them up, moved 102 barriers by 4 kJ/mol (6%) on average, 13 of them by over 10, and by at most 26. Converging and vibrating the structures again in a triple-zeta basis on every atom moved 21 smaller cases' barriers by 1.2 kJ/mol (1.4%) on average, and by at most 4. The forces leave out the grid's response. Adding it, on a finer grid, moved 34 structures' free energies by 0.3 kJ/mol on average (0.4% of a typical barrier), and by at most 3.", "separate_reactants": {"about": "The zero of every level is the cluster alone at 1 mol/L, and the etchant together with its waters at 1 mol/L, each in the continuum. That leaves out the coming together of HF and H₃O⁺ from a dilute bath, whose free energy is +21 kJ/mol by ωB97M-V at 1 mol/L, from three waters round each.", "cluster": {"centre": "Si2", "centre's_charge": 1.99, "centre's_neighbours": [{"atoms": "Si2–O5", "group": "O(Si), which leaves", "length_ang": 1.644, "bond_order": 0.64, "charge": -1.03, "hydrogen_bonds_accepted": 0}, {"atoms": "Si2–O1", "group": "OH", "length_ang": 1.629, "bond_order": 0.77, "charge": -0.91, "hydrogen_bonds_accepted": 0, "angle_from_the_leaving_atom": 103}, {"atoms": "Si2–O3", "group": "OH", "length_ang": 1.623, "bond_order": 0.77, "charge": -0.91, "hydrogen_bonds_accepted": 0, "angle_from_the_leaving_atom": 111}, {"atoms": "Si2–O4", "group": "OH", "length_ang": 1.623, "bond_order": 0.77, "charge": -0.91, "hydrogen_bonds_accepted": 0, "angle_from_the_leaving_atom": 111}], "highest_filled_eV": -11.769, "lowest_empty_eV": 0.443, "imaginary_modes_counted_as_real_per_cm": ["36i"]}, "etchant_with_its_waters": {"molecules": "HF + H₃O⁺ + 3 H₂O", "highest_filled_eV": -12.274, "imaginary_modes_counted_as_real_per_cm": ["30i"]}}, "mechanism": "associative: the centre takes a new group, and the bond breaks afterwards", "lowest_path_found": [{"point": "the reactants' complex", "molecules": "Si₂H₃O₄F₃ + HF + H₃O⁺ + 3 H₂O", "free_energy_at_25_C_kJ_per_mol": {"ωB97M-V": 27.4, "PBE0-D3(BJ)": 24.2, "r²SCAN-D4": 26.0, "LC-ωPBE-D3(BJ)": 29.8, "ωB97M-V in C-PCM": 35.4}, "energy_without_thermal_terms_by_ωB97M-V_kJ_per_mol": -45.5, "centre": "Si2", "centre's_charge": 1.98, "centre's_neighbours": [{"atoms": "Si2–O5", "group": "O(Si), which leaves", "length_ang": 1.647, "bond_order": 0.64, "charge": -1.02, "hydrogen_bonds_accepted": 0}, {"atoms": "Si2–O1", "group": "OH", "length_ang": 1.619, "bond_order": 0.79, "charge": -0.9, "hydrogen_bonds_accepted": 0, "angle_from_the_leaving_atom": 104}, {"atoms": "Si2–O3", "group": "OH", "length_ang": 1.615, "bond_order": 0.8, "charge": -0.92, "hydrogen_bonds_accepted": 0, "angle_from_the_leaving_atom": 111}, {"atoms": "Si2–O4", "group": "OH", "length_ang": 1.639, "bond_order": 0.72, "charge": -0.89, "hydrogen_bonds_accepted": 1, "angle_from_the_leaving_atom": 108}]}, {"point": "saddle 1", "what": "Between the two ends of its descents, Si2–F10 forms and H18 moves from F10 to O14.", "unstable_mode_per_cm": "193i", "that_mode_mostly_changes": ["Si2–F10", "F10–H18", "O14–H18"], "free_energy_at_25_C_kJ_per_mol": {"ωB97M-V": 46.9, "PBE0-D3(BJ)": 50.2, "r²SCAN-D4": 44.7, "LC-ωPBE-D3(BJ)": 51.7, "ωB97M-V in C-PCM": 57.7}, "energy_without_thermal_terms_by_ωB97M-V_kJ_per_mol": -27.1, "centre": "Si2", "centre's_charge": 1.94, "centre's_neighbours": [{"atoms": "Si2–O5", "group": "O(Si), which leaves", "length_ang": 1.673, "bond_order": 0.6, "charge": -1.02, "hydrogen_bonds_accepted": 0}, {"atoms": "Si2–O1", "group": "OH", "length_ang": 1.63, "bond_order": 0.78, "charge": -0.9, "hydrogen_bonds_accepted": 0, "angle_from_the_leaving_atom": 100}, {"atoms": "Si2–O3", "group": "OH", "length_ang": 1.661, "bond_order": 0.69, "charge": -0.87, "hydrogen_bonds_accepted": 1, "angle_from_the_leaving_atom": 98}, {"atoms": "Si2–O4", "group": "OH", "length_ang": 1.647, "bond_order": 0.73, "charge": -0.88, "hydrogen_bonds_accepted": 1, "angle_from_the_leaving_atom": 97}, {"atoms": "Si2–F10", "group": "F", "length_ang": 2.245, "bond_order": 0.19, "charge": -0.61, "hydrogen_bonds_accepted": 1, "angle_from_the_leaving_atom": 179}], "other_changing_bonds": [{"atoms": "F10–H18", "length_ang": 1.221, "bond_order": 0.34}, {"atoms": "O14–H18", "length_ang": 1.136, "bond_order": 0.49}]}, {"point": "intermediate 1", "what": "an adduct", "molecules": "Si₂H₃O₄F₄⁻ + 2 H₃O⁺ + 2 H₂O", "free_energy_at_25_C_kJ_per_mol": {"ωB97M-V": 20.6, "PBE0-D3(BJ)": 25.4, "r²SCAN-D4": 18.8, "LC-ωPBE-D3(BJ)": 23.6, "ωB97M-V in C-PCM": 30.6}, "energy_without_thermal_terms_by_ωB97M-V_kJ_per_mol": -58.3, "centre": "Si2", "centre's_charge": 1.94, "centre's_neighbours": [{"atoms": "Si2–O5", "group": "O(Si), which leaves", "length_ang": 1.746, "bond_order": 0.5, "charge": -1.04, "hydrogen_bonds_accepted": 0}, {"atoms": "Si2–O1", "group": "OH", "length_ang": 1.69, "bond_order": 0.65, "charge": -0.85, "hydrogen_bonds_accepted": 1, "angle_from_the_leaving_atom": 88}, {"atoms": "Si2–O3", "group": "OH", "length_ang": 1.667, "bond_order": 0.72, "charge": -0.91, "hydrogen_bonds_accepted": 0, "angle_from_the_leaving_atom": 91}, {"atoms": "Si2–O4", "group": "OH", "length_ang": 1.702, "bond_order": 0.62, "charge": -0.82, "hydrogen_bonds_accepted": 1, "angle_from_the_leaving_atom": 88}, {"atoms": "Si2–F10", "group": "F", "length_ang": 1.714, "bond_order": 0.51, "charge": -0.65, "hydrogen_bonds_accepted": 0, "angle_from_the_leaving_atom": 177}], "imaginary_modes_counted_as_real_per_cm": ["18i"]}, {"point": "saddle 2", "what": "Between the two ends of its descents, Si2–O5 breaks and H22 moves from O12 to O5.", "unstable_mode_per_cm": "78i", "that_mode_mostly_changes": ["Si2–O5", "O12–H22"], "free_energy_at_25_C_kJ_per_mol": {"ωB97M-V": 35.4, "PBE0-D3(BJ)": 44.3, "r²SCAN-D4": 37.6, "LC-ωPBE-D3(BJ)": 42.8, "ωB97M-V in C-PCM": 41.3}, "energy_without_thermal_terms_by_ωB97M-V_kJ_per_mol": -35.4, "centre": "Si2", "centre's_charge": 1.97, "centre's_neighbours": [{"atoms": "Si2–O5", "group": "OH(Si), which leaves", "length_ang": 2.128, "bond_order": 0.24, "charge": -0.9, "hydrogen_bonds_accepted": 0}, {"atoms": "Si2–O1", "group": "OH", "length_ang": 1.661, "bond_order": 0.68, "charge": -0.86, "hydrogen_bonds_accepted": 1, "angle_from_the_leaving_atom": 83}, {"atoms": "Si2–O3", "group": "OH", "length_ang": 1.648, "bond_order": 0.71, "charge": -0.88, "hydrogen_bonds_accepted": 0, "angle_from_the_leaving_atom": 78}, {"atoms": "Si2–O4", "group": "OH", "length_ang": 1.637, "bond_order": 0.76, "charge": -0.9, "hydrogen_bonds_accepted": 0, "angle_from_the_leaving_atom": 87}, {"atoms": "Si2–F10", "group": "F", "length_ang": 1.647, "bond_order": 0.57, "charge": -0.62, "hydrogen_bonds_accepted": 0, "angle_from_the_leaving_atom": 177}], "other_changing_bonds": [{"atoms": "O5–H22", "length_ang": 1.081, "bond_order": 0.55}, {"atoms": "O12–H22", "length_ang": 1.382, "bond_order": 0.27}]}, {"point": "the products' complex", "molecules": "SiH₃O₃F + SiHOF₃ + H₃O⁺ + 3 H₂O", "free_energy_at_25_C_kJ_per_mol": {"ωB97M-V": 13.1, "PBE0-D3(BJ)": 15.3, "r²SCAN-D4": 13.3, "LC-ωPBE-D3(BJ)": 20.1, "ωB97M-V in C-PCM": 21.1}, "energy_without_thermal_terms_by_ωB97M-V_kJ_per_mol": -59.4, "centre": "Si2", "centre's_charge": 2.02, "centre's_neighbours": [{"atoms": "Si2–O5", "group": "OH(Si), which leaves", "length_ang": 3.308, "bond_order": 0, "charge": -0.92, "hydrogen_bonds_accepted": 1}, {"atoms": "Si2–O1", "group": "OH", "length_ang": 1.644, "bond_order": 0.7, "charge": -0.87, "hydrogen_bonds_accepted": 1}, {"atoms": "Si2–O3", "group": "OH", "length_ang": 1.607, "bond_order": 0.8, "charge": -0.92, "hydrogen_bonds_accepted": 0}, {"atoms": "Si2–O4", "group": "OH", "length_ang": 1.619, "bond_order": 0.79, "charge": -0.92, "hydrogen_bonds_accepted": 0}, {"atoms": "Si2–F10", "group": "F", "length_ang": 1.605, "bond_order": 0.63, "charge": -0.58, "hydrogen_bonds_accepted": 0}]}], "barrier": {"at_25_C_kJ_per_mol": {"ωB97M-V": 46.9, "PBE0-D3(BJ)": 50.2, "r²SCAN-D4": 44.7, "LC-ωPBE-D3(BJ)": 51.7, "ωB97M-V in C-PCM": 57.7}, "range_over_the_methods_kJ_per_mol": 13.0, "that_range_as_percent_of_ωB97M-V's_barrier": 28, "by_ωB97M-V_it_runs": "from the separate reactants to saddle 1", "its_parts_by_ωB97M-V_kJ_per_mol": {"energy_in_a_vacuum": -0.3, "the_continuum": -26.9, "zero_point_energy": 15.8, "thermal_enthalpy": -2.3, "minus_T_times_entropy": 60.5}, "the_same_rise_by_the_structures'_B3LYP-D4_kJ_per_mol": 47.1}, "rates": [{"celsius": 25, "barrier_by_ωB97M-V_kJ_per_mol": 46.9, "log10_of_the_rate_per_second_with_1_mol_per_L_of_etchant_with_its_parts_together": {"ωB97M-V": 4.6, "PBE0-D3(BJ)": 4.0, "r²SCAN-D4": 5.0, "LC-ωPBE-D3(BJ)": 3.7, "ωB97M-V in C-PCM": 2.7}}, {"celsius": 80, "barrier_by_ωB97M-V_kJ_per_mol": 58.4, "log10_of_the_rate_per_second_with_1_mol_per_L_of_etchant_with_its_parts_together": {"ωB97M-V": 4.2, "PBE0-D3(BJ)": 3.7, "r²SCAN-D4": 4.6, "LC-ωPBE-D3(BJ)": 3.5, "ωB97M-V in C-PCM": 2.6}}], "net_reaction": {"about": "That bond's reaction with the neutral reagent, between separate molecules in the continuum with no explicit water, each at 1 mol/L but for water, which is pure. Against eight measured equilibria, ωB97M-V's net reactions are 28 kJ/mol (109%) too favourable for the four in which HF replaces a borate's OH, and 6 (47%) off on average for the rest. Against the NBS tables (Wagman et al., J. Phys. Chem. Ref. Data 11, Suppl. 2, 1982), ωB97M-V in SMD hydrates a lone HF 14 kJ/mol (43%) too weakly, and a water 4 kJ/mol (16%) too strongly, which by itself makes the side with HF too high.", "smiles": "F + O[Si](O)(O)O[Si](F)(F)F >> O[Si](F)(F)F + O[Si](O)(O)F", "free_energy_at_25_C_kJ_per_mol": {"ωB97M-V": -34.9, "PBE0-D3(BJ)": -33.1, "r²SCAN-D4": -37.2, "LC-ωPBE-D3(BJ)": -32.0, "CCSD(T)": -33.7, "ωB97M-V in C-PCM": -31.2}, "energy_without_thermal_terms_by_ωB97M-V_kJ_per_mol": -23.5}, "other_saddles_or_held_points": {"about": "These are the structures' own B3LYP-D4 energies, with no thermal terms, above the reactants' complex. None is on the paths above.", "list": [{"between": ["intermediate 1", "an adduct"], "is_a_saddle": true, "energy_kJ_per_mol": 27.6, "changing_bonds_ang": ["O–H 1.17", "O–H 1.25", "O–H 1.02", "O–H 1.58"]}, {"between": ["the products' complex", "a side reaction's product"], "is_a_saddle": true, "energy_kJ_per_mol": 34.6, "changing_bonds_ang": ["Si–O 2.19", "O–Si 2.60"]}, {"between": ["the reactants' complex", "an adduct"], "is_a_saddle": true, "energy_kJ_per_mol": 37.5, "changing_bonds_ang": ["Si–F 2.18", "O–H 1.52", "F–H 1.29", "O–H 1.03", "O–H 1.07", "O–H 1.10", "O–H 1.42"]}, {"between": ["the products' complex", "an adduct"], "is_a_saddle": true, "energy_kJ_per_mol": 39.2, "changing_bonds_ang": ["O–H 1.44", "Si–O 2.09", "O–H 1.11", "O–H 1.32", "O–H 1.06"]}]}, "starts_in_the_search": 9456, "series": ["Si(OH)₃ bound to another Si through O, in which what changes is the group that leaves", "Si(OH)₃–OSiF₃ with each etchant"], "structures_ang": {"the separate cluster": ["O -0.281 1.280 1.276", "Si -0.908 -0.029 0.536", "O -2.305 0.234 -0.246", "O -1.263 -1.268 1.523", "O 0.275 -0.456 -0.522", "Si 1.671 -0.263 -1.237", "F 1.926 1.240 -1.670", "F 1.758 -1.148 -2.545", "F 2.882 -0.685 -0.307", "H -0.795 1.749 1.951", "H -2.367 0.950 -0.896", "H -0.592 -1.604 2.136"], "the reactants' complex": ["O 3.034 -1.318 -1.640", "Si 1.899 -0.968 -0.540", "O 2.347 -1.422 0.944", "O 0.431 -1.627 -0.857", "O 1.749 0.669 -0.637", "Si 1.265 2.070 -0.099", "F 0.494 2.882 -1.219", "F 0.285 1.937 1.140", "F 2.478 2.972 0.369", "F -0.804 -0.764 -2.997", "O -1.932 1.204 -2.241", "O -1.354 -1.340 1.049", "O 0.436 -1.029 2.904", "O -2.503 0.891 0.426", "H 3.284 -2.239 -1.810", "H 1.724 -1.312 1.702", "H -0.028 -1.374 -1.701", "H -1.287 0.102 -2.671", "H -1.362 1.986 -2.327", "H -2.144 1.627 0.952", "H -2.139 1.124 -1.275", "H -0.758 -1.202 1.861", "H -0.719 -1.518 0.280", "H 0.477 -0.141 3.299", "H 0.416 -1.648 3.653", "H -3.461 0.897 0.592", "H -1.826 -0.458 0.843"], "saddle 1": ["O -2.551 -1.429 -1.570", "Si -1.337 -0.986 -0.578", "O 0.149 -0.662 -1.248", "O -1.680 -0.205 0.830", "O -0.959 -2.472 0.092", "Si 0.131 -3.596 0.245", "F 1.502 -3.062 0.841", "F -0.370 -4.742 1.218", "F 0.492 -4.299 -1.132", "F -1.793 1.027 -1.463", "O 1.983 0.162 0.507", "O 1.799 2.717 -0.046", "O 0.531 -0.155 2.552", "O -0.770 3.002 -0.684", "H -2.963 -0.710 -2.075", "H 0.164 0.061 -1.897", "H -0.346 -0.213 2.106", "H -1.244 2.047 -1.077", "H 1.387 -0.226 -0.203", "H 0.205 2.882 -0.470", "H 1.990 1.158 0.325", "H 2.023 3.297 0.702", "H 2.390 2.989 -0.769", "H 1.463 0.020 1.403", "H 0.655 -1.006 3.000", "H -0.834 3.701 -1.358", "H -2.015 0.701 0.752"], "intermediate 1": ["O -1.560 -0.590 1.303", "Si -1.290 1.073 1.173", "O -0.515 1.932 2.373", "O -1.768 1.838 -0.270", "O 0.241 0.715 0.414", "Si 1.769 1.024 0.492", "F 2.555 0.288 -0.685", "F 2.140 2.566 0.336", "F 2.483 0.552 1.834", "F -2.832 1.395 1.850", "O 1.956 -2.639 1.052", "O -0.783 1.373 -2.488", "O -0.292 -2.253 -0.130", "O 0.362 -0.968 -2.371", "H -2.423 -0.855 1.655", "H -1.103 2.323 3.035", "H -2.680 2.165 -0.298", "H 1.327 -0.845 -2.327", "H -0.826 -1.588 0.456", "H 1.940 -2.314 1.967", "H 2.195 -3.578 1.122", "H -0.105 2.041 -2.694", "H -1.196 1.591 -1.522", "H -0.073 -1.788 -0.993", "H 0.597 -2.433 0.350", "H -0.325 0.466 -2.458", "H 0.204 -1.491 -3.175"], "saddle 2": ["O -1.770 -0.321 0.902", "Si -1.644 1.313 1.166", "O -0.685 1.786 2.420", "O -1.908 2.318 -0.099", "O 0.311 1.034 0.373", "Si 1.578 1.474 1.263", "F 2.878 1.254 0.366", "F 1.653 3.014 1.637", "F 1.836 0.616 2.569", "F -3.116 1.533 1.871", "O 2.210 -1.794 0.398", "O 0.613 0.462 -2.002", "O -0.274 -2.199 -0.028", "O -0.655 -1.896 -2.597", "H -2.624 -0.716 1.142", "H -1.097 2.130 3.227", "H -1.186 2.474 -0.723", "H -0.205 -2.504 -3.206", "H -0.809 -1.431 0.369", "H 2.681 -2.614 0.619", "H 2.653 -1.453 -0.396", "H 0.430 0.756 -0.664", "H 0.299 1.192 -2.558", "H -0.426 -2.167 -1.026", "H 0.729 -2.034 0.141", "H 0.117 -0.341 -2.293", "H -1.587 -1.886 -2.874"], "the products' complex": ["O -2.062 -0.381 0.687", "Si -1.697 0.802 1.767", "O -0.201 0.549 2.296", "O -1.894 2.304 1.194", "O 0.170 2.080 -0.647", "Si 1.675 1.874 -0.192", "F 2.725 2.449 -1.239", "F 1.950 2.642 1.167", "F 2.093 0.356 0.022", "F -2.758 0.708 2.967", "O 1.160 -1.792 2.016", "O -0.923 0.753 -2.502", "O -0.340 -2.210 -0.058", "O 0.680 -1.496 -2.318", "H -2.922 -0.395 0.236", "H 0.262 -0.324 2.258", "H -1.256 2.536 0.487", "H 1.617 -1.244 -2.271", "H -1.052 -1.528 0.153", "H 1.106 -2.466 2.713", "H 2.109 -1.634 1.872", "H -0.270 1.561 -1.429", "H -0.382 -0.068 -2.573", "H 0.104 -1.944 -0.939", "H 0.334 -2.130 0.698", "H -0.857 1.187 -3.367", "H 0.630 -2.189 -2.998"]}, "run_times": ["search by a learned potential (OrbMol-v2) plus a model of solvation (27 atoms): 738 s on 32 vCPUs (AMD EPYC).", "convergence of saddles, with the descents to their ends, by B3LYP-D4 in C-PCM water, in PySCF, 7 runs (27 atoms): 458 to 2,723 s each on 16 vCPUs (AMD EPYC, Intel Xeon).", "relaxation of the lowest candidates by B3LYP-D4 in C-PCM water, in PySCF, 4 runs (27 atoms): 440 to 522 s each on 16 vCPUs (AMD EPYC, Intel Xeon).", "vibrations by B3LYP-D4 in C-PCM water, in PySCF, 5 runs (27 atoms): 476 to 669 s each on 32 vCPUs (AMD EPYC, Intel Xeon).", "def2-TZVPD single points in PySCF, in four functionals in SMD water, and in ωB97M-V also in C-PCM and a vacuum, 9 runs (27 atoms): 559 to 1,073 s each on 8 vCPUs (AMD EPYC, Intel Xeon).", "search by a learned potential (OrbMol-v2) plus a model of solvation, 2 runs (12 to 15 atoms): 83 to 392 s each on 16 vCPUs (AMD EPYC, Intel Xeon).", "relaxation of the lowest candidates by B3LYP-D4 in C-PCM water, in PySCF, 5 runs (2 to 15 atoms): 12 to 435 s each on 4 vCPUs (AMD EPYC, Intel Xeon).", "vibrations by B3LYP-D4 in C-PCM water, in PySCF (12 atoms): 113 s on 16 vCPUs (AMD EPYC).", "vibrations by B3LYP-D4 in C-PCM water, in PySCF, 4 runs (2 to 15 atoms): 7 to 311 s each on 4 vCPUs (AMD EPYC).", "search by a learned potential (OrbMol-v2) plus a model of solvation, 3 runs (2 to 8 atoms): 11 to 142 s each on 4 vCPUs (AMD EPYC).", "def2-TZVPD single points in PySCF, in four functionals in SMD water, and in ωB97M-V also in C-PCM and a vacuum, 5 runs (2 to 15 atoms): 11 to 238 s each on 4 vCPUs (AMD EPYC)."]}